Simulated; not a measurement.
{"formula": "TiMoTe3F", "space_group": "P3m1", "property": "electric field gradients and quadrupole couplings", "method": {"name": "r²SCAN+rVV10", "program": "dft", "known_error": "In our tests on 74 crystals, none a known magnet or with a U, 83 quadrupole couplings lay typically 10% from the measured ones, but small ones can be far off, and in four salts with nearly degenerate d orbitals Fe's Mössbauer splittings were mostly 1.6 to 3 times too large."}, "notes": ["The gradients are for atoms at rest. Vzz is the tensor's principal value of largest size. A coupling is the size of eQVzz/h, for the isotope's tabulated quadrupole moment Q (Stone, IAEA, INDC(NDS)-0833, 2021). A site's number counts its element's sites in the structure's order.", "Spin–orbit coupling is left out, which can move the gradients at and beside Te. In our tests it moved some heavy elements' by next to nothing, and Bi's in Bi₂Se₃ by over half.", "The gradients are those of the magnetic state, whose order, uneven filling of the orbitals or slight distortion can give a site a gradient or an asymmetry that the structure's symmetry forbids. Where it makes a site's atoms differ, the largest is given. An NQR line leaves out the hyperfine field of that order, which would split it.", "The remaining notes are on the crystal's structure and ground state.", "Without a U, the gap in r²SCAN+rVV10 of a compound with moments on an open d shell can be several times too narrow.", "With spin–orbit coupling a gap in r²SCAN+rVV10 is usually too narrow, so it needn't be nearer the real one than the gap without.", "r²SCAN+rVV10 can choose the wrong magnetic order, or give one to a crystal that really has none."], "caution": "The crystal's structure or ground state is in some doubt; see the notes after the results.", "values": {"sites": {"Ti": {"Vzz_1e21_V_per_m2": 0.177, "asymmetry": 0.0, "Vzz_axis": "along c", "isotope": "49Ti", "quadrupole_coupling_size_MHz": 1.06, "highest_NQR_line_MHz": 0.226}, "Mo": {"Vzz_1e21_V_per_m2": -5.87, "asymmetry": 0.0, "isotope": "95Mo", "quadrupole_coupling_size_MHz": 3.12, "highest_NQR_line_MHz": 0.937}, "Te1": {"Vzz_1e21_V_per_m2": -19.7, "asymmetry": 0.0}, "Te2": {"Vzz_1e21_V_per_m2": -19.8, "asymmetry": 0.0}, "Te3": {"Vzz_1e21_V_per_m2": -22.4, "asymmetry": 0.0}, "F": {"Vzz_1e21_V_per_m2": -5.91, "asymmetry": 0.0}}}, "structure": {"cell": {"a": 3.475, "c": 12.886}, "sites": [["Ti", "1a", 0, 0, 0], ["Mo", "1b", "1/3", "2/3", 0.4371], ["Te", "1a", 0, 0, 0.2966], ["Te", "1a", 0, 0, 0.5787], ["Te", "1b", "1/3", "2/3", 0.8548], ["F", "1b", "1/3", "2/3", 0.0824]], "relaxed_in": "r²SCAN+rVV10", "starting_structure": "a calculated one, made by putting other elements into a structure from the Materials Project or the Crystallography Open Database and relaxing it with the learned potential PET-OMat"}, "ground_state": {"method": "r²SCAN+rVV10", "program": "dft", "energy_above_hull_meV_per_atom": 229, "magnetic_order": "ferromagnetic", "kind_of_order_is_decided_in_this_method": false}, "notes_on_the_results": {"notes": ["The remaining notes are on the crystal's structure and ground state.", "The crystal's relaxation moved far from the starting structure.", "The magnetic order is undecided, since the lowest states are too close to rank with confidence."]}, "run_times": {"this_property": ["r²SCAN+rVV10 single point with electric field gradients (6 atoms, 432 k-points, spin-polarised): 86 s on 4 vCPUs (AMD EPYC)."]}}